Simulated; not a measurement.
{"formula": "VOF2", "space_group": "P2", "property": "magnetic ordering temperature, exchange couplings and magnons", "method": {"name": "r²SCAN+U (U = 1 eV on V) fit to collinear orders' energies, with a classical Monte Carlo", "program": "The DFT code and UppASD 6.0.2", "known_error": "On oxides and fluorides with a U it was mostly too low, and came within a quarter of the measured ordering temperature for 7 of 9 in our first test but only 1 of 11 in a second, where it gave 0.1 to 2 times the measured one, and it was far too high for a ferromagnetic iodide."}, "notes": ["The couplings are from the energies of collinear orders, with the relaxed crystal held. 23 runs were made, in cells of up to 32 atoms. The k-meshes have 24 to 48 points.", "The magnons are from linear spin-wave theory without anisotropy.", "The Curie–Weiss temperature is much rougher than an ordering temperature, and can have the wrong sign where couplings compete.", "A coupling's neighbours are the number of such pairs that an atom of its first site has, on average.", "With the same couplings, quantum spins S would have mean-field and Curie–Weiss temperatures (S + 1)/S times as large as these classical ones.", "With a U the couplings and magnons may still be too strong. Classical spins order too low, which can hide that in the temperature.", "An element's sites are numbered as they come in the structure.", "The remaining notes are on the crystal's structure and ground state.", "In our tests on five chlorides and bromides, the gap in r²SCAN with a U was up to 1.5 eV too narrow. We have tested no fluoride, whose gap may be several eV too narrow.", "r²SCAN+U can choose the wrong magnetic order, or give one to a crystal that really has none.", "A U can give moments to a compound with one d electron that really has none, as it does the metal SrVO₃, and VO₂, whose ions really pair."], "caution": "Some of these results are doubtful; see the notes after them.", "values": {"neel_temperature_K": 13, "mean_field_temperature_K": 23, "curie_weiss_temperature_K": -7.4, "model_keeps_the_order": true, "magnon_bandwidth_meV": 17, "fastest_magnon_speed_km_per_s": 3.6, "slowest_magnon_speed_km_per_s": 1.0, "mean_spins_with_what_they_induce_μB": {"V1": 1.0, "V2": 1.0}, "chief_couplings": [{"pair": "V1–V1", "distance_Å": 3.59, "neighbours": 1, "spins": "opposed", "J_meV": -0.49}, {"pair": "V1–V1", "distance_Å": 3.82, "neighbours": 1, "spins": "opposed", "J_meV": 0.31}, {"pair": "V1–V1", "distance_Å": 5.12, "neighbours": 2, "spins": "opposed", "J_meV": 0.08}, {"pair": "V1–V2", "distance_Å": 3.63, "neighbours": 1, "spins": "opposed", "J_meV": -2.04}, {"pair": "V1–V2", "distance_Å": 3.7, "neighbours": 1, "spins": "parallel", "J_meV": 0.35}, {"pair": "V1–V2", "distance_Å": 3.7, "neighbours": 1, "spins": "parallel", "J_meV": 0.33}, {"pair": "V1–V2", "distance_Å": 3.77, "neighbours": 1, "spins": "opposed", "J_meV": -2.43}, {"pair": "V1–V2", "distance_Å": 4.91, "neighbours": 1, "spins": "parallel", "J_meV": 0.06}, {"pair": "V1–V2", "distance_Å": 4.96, "neighbours": 1, "spins": "opposed", "J_meV": 0.28}, {"pair": "V1–V2", "distance_Å": 5.06, "neighbours": 1, "spins": "parallel", "J_meV": 0.25}, {"pair": "V1–V2", "distance_Å": 5.11, "neighbours": 1, "spins": "opposed", "J_meV": 0.15}, {"pair": "V2–V2", "distance_Å": 3.63, "neighbours": 1, "spins": "parallel", "J_meV": 1.03}, {"pair": "V2–V2", "distance_Å": 3.8, "neighbours": 1, "spins": "parallel", "J_meV": 0.98}, {"pair": "V2–V2", "distance_Å": 5.12, "neighbours": 2, "spins": "opposed", "J_meV": 0.15}]}, "structure": {"cell": {"a": 5.338, "b": 5.119, "c": 7.367, "beta": 92.47}, "sites": [["V", "2e", 0.0354, 0, 0.2434], ["V", "2e", 0.4544, 0.5097, 0.743], ["O", "2e", 0.2103, 0.3309, 0.7052], ["O", "2e", 0.218, 0.7592, 0.2028], ["F", "1a", 0, 0.144, 0], ["F", "1b", 0, 0.9374, 0.5], ["F", "1c", 0.5, 0.4352, 0], ["F", "1d", 0.5, 0.6442, 0.5], ["F", "2e", 0.2867, 0.8329, 0.8031], ["F", "2e", 0.2903, 0.256, 0.3081]], "relaxed_in": "r²SCAN+U (U = 1 eV on V)", "starting_structure": "a calculated one from the Materials Project"}, "ground_state": {"method": "r²SCAN+U", "program": "dft", "energy_above_hull_meV_per_atom": 30, "magnetic_order": "antiferromagnetic"}, "notes_on_the_results": {"notes": ["They are fitted to E = −Σ J e·e over pairs of unit vectors, so a positive J favours parallel spins. There are 16 couplings, out to 5.3 Å, which take in those of longer bonds. Of the couplings, 2 are too small to tell from none, and taken as none. The fit has no separate term for one bond within that reach, at 5.34 Å, so its coupling is either missing or taken in by others. The fit misses the energies by 0.04 meV per spin, where those energies span 6.2 meV per spin.", "All of one atom's couplings add up to: V1 +5.03, V2 +6.74 meV. In such a sum each counts as positive where it favours this order. In the model, parallel spins lie 3.9 meV per spin above this order, with the structure held.", "In the model this order is stable against every small turn, so no spiral, canting or other order lies lower.", "The remaining notes are on the crystal's structure and ground state.", "The crystal lies 30 meV per atom above another structure of this formula, one from our own calculations in space group Cc."]}, "run_times": {"this_property": ["r²SCAN+U single point, 21 runs (spin-polarised): from 14 s (32 atoms, 24 k-points) to 52 s (32 atoms, 32 k-points) on 16 vCPUs (Intel Xeon), summing to 8.4 min.", "r²SCAN+U single point, 2 runs (16 atoms, 48 k-points, spin-polarised): 28 to 31 s each on 4 vCPUs (Intel Xeon).", "UppASD, classical Heisenberg Monte Carlo temperature scan with the model's ground state and spin waves (8 spins and 48 couplings per cell, supercells of some thousands of spins): 26 s on 16 vCPUs (AMD EPYC).", "Together these used 2.4 vCPU-hours."]}}